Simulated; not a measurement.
{"formula": "Li4Sm3TbTe8", "space_group": "R-3m", "property": "refractive index and optical absorption", "method": {"name": "r²SCAN+rVV10 by independent particles, moved to HSE06's gap, without excitons, local fields, phonons or spin–orbit coupling", "program": "our DFT code", "known_error": "We have no test with 4f electrons held in the core, and in our tests on 54 other crystals with direct gaps over 1.2 eV, it missed the refractive index measured below the gap by 3% on average."}, "notes": ["If p, d or f levels of Te form a band edge, spin–orbit coupling mixes them, which can brighten a weak or forbidden transition, though not one that parity forbids. The 4f electrons of Sm and Tb are held in the core, so every transition from or to them is missing, and the real crystal can absorb light below these onsets.", "The onsets share the error of HSE06's gap. In our tests on six semiconductors with 4f electrons in the core, HSE06's gap was narrower than the measured one, mostly an edge of absorption, by 0.35 eV on average and by up to 0.6.", "The remaining notes are on the crystal's structure and ground state.", "Sm and Tb are calculated as trivalent, with their 4f electrons held in the core, so those moments and levels are left out. Their PAW files are pslibrary's, regenerated with an added f projector that was set by agreement with VASP.", "Sm's empty 4f level may really lie below the conduction band, and narrow the gap.", "Without spin–orbit coupling, a narrow gap in r²SCAN+rVV10 of a compound of Sb, Te, Hg or Tl can be too wide as well as too narrow.", "With spin–orbit coupling a gap in r²SCAN+rVV10 is usually too narrow, so it needn't be nearer the real one than the gap without.", "The ground state's values with spin–orbit coupling are our DFT code's without it, plus the changes that VASP finds in r²SCAN, since our DFT code can't add it with our PAW files that hold 4f electrons in the core."], "caution": "Some of these results are doubtful; see the notes after them.", "values": {"refractive_index_at_long_wavelengths": 2.8, "electronic_permittivity": 7.87, "refractive_index_at_589_nm": 3.27, "refractive_index_at_589_nm_by_polarisation": {"across c": 3.35, "along c": 3.09}, "birefringence_at_long_wavelengths": 0.13, "birefringence_at_589_nm": 0.266, "abbe_number": null, "onset_of_direct_absorption_at_1_per_μm_eV": 2.64, "onset_above_band_gap_eV": 1.25, "onset_of_direct_absorption_at_10_per_μm_eV": 2.69, "direct_absorption_at_589_nm_per_μm": 0.034, "efficiency_of_an_ideal_solar_cell_0.5_μm_thick_by_direct_absorption_percent": 5.4}, "structure": {"cell": {"a": 8.75, "c": 21.114}, "sites": [["Li", "3a", 0, 0, 0], ["Li", "9e", 0.5, 0, 0], ["Sm", "9d", 0.5, 0, 0.5], ["Tb", "3b", 0, 0, 0.5], ["Te", "6c", 0, 0, 0.2533], ["Te", "18h", 0.165, 0.835, 0.5859]], "relaxed_in": "r²SCAN+rVV10", "starting_structure": "a calculated one from the Alexandria database"}, "ground_state": {"method": "r²SCAN+rVV10", "program": "our DFT code", "energy_above_hull_meV_per_atom": 0, "magnetic_order_without_4f_moments": "none"}, "notes_on_the_results": {"notes": ["Every transition is moved up by 0.31 eV, which makes the least direct gap 1.39 eV, as in HSE06. That is also its band gap. The calculated cell is nearly 4 copies of a smaller one, whose bands it folds together, so the least direct gap here may be an indirect gap of that smaller cell.", "The transition across r²SCAN+rVV10's least direct gap, at Γ in this cell's folded zone, is forbidden or nearly so: its Kane energy 2|p|²/m is under 0.01 eV. The first transition at that point whose mean Kane energy is 1 eV or more lies 1.30 eV higher.", "Direct absorption that is under 1 per μm, but can still matter in a thick piece, begins at the least direct gap of 1.39 eV.", "The polarisations' onsets lie close together: their spread, from where one reaches 1 per μm to where all do, is 0.01 eV.", "Up to 8 eV, the mean ε₂, smoothed by 0.1 eV, has peaks of 17 at 3.0 eV and 12 at 5.5 eV.", "Light of 589 nm lies above the direct gap, so the index there is the real part of a complex one, which we haven't tested and which can change fast with the wavelength. The mean index rises by 0.7800 from 656 to 486 nm, for an Abbe number of 2.9, which doesn't count, since the crystal absorbs at or near those wavelengths.", "Sunlight (AM1.5G) offers 33.3 mA/cm² above the band gap of 1.39 eV, of which a film 500 nm thick on a mirror, with no reflection at its front, absorbs 5.6. With only the radiative loss of a perfect absorber with that gap, a film's efficiency would be 5.4%.", "Spin–orbit coupling, which is left out, narrows the band gap by an estimated 0.26 eV, and may move the onsets by as much. The absorption at 589 nm could then be much stronger.", "The remaining notes are on the crystal's structure and ground state.", "The ground state's band edges weren't searched for again with spin–orbit coupling, so its gap with that may be too wide."]}, "run_times": {"this_property": ["Our DFT code, HSE06 single point (16 atoms, 50 k-points): 3.8 min on 16 vCPUs (Intel Xeon).", "Our DFT code, r²SCAN+rVV10 single point with independent-particle optics (16 atoms, 50 k-points, 195 bands, k·p interpolation between the k-points): 4.8 min on 4 vCPUs (Intel Xeon).", "Our DFT code, r²SCAN+rVV10 single point with independent-particle optics (16 atoms, 50 k-points, 1 k-point for the optics, 46 empty bands): 1.8 min on 4 vCPUs (Intel Xeon).", "Together these used 88 vCPU-minutes."]}}